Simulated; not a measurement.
{"formula": "Ca4PdO6", "space_group": "R-3c", "property": "shifts of the vibrations at Γ with pressure", "method": {"name": "harmonic modes at Γ, from force constants by perturbation theory in r²SCAN, in cells with 2% less and more volume, with the shape and atoms relaxed", "program": "The DFT code, with our own scripts for the modes and their slopes", "known_error": "In our tests on 14 insulators without moments, half of 62 measured slopes, all under 10 cm⁻¹ per GPa, were met within 0.4, and nine in ten within 1.1."}, "notes": ["A Grüneisen parameter is −d ln ν/d ln V, and a slope is that times the frequency over the bulk modulus, both at zero pressure and 0 K.", "In our tests, two codes' Grüneisen parameters differed by up to 0.15 for lines above 170 cm⁻¹, and mostly by up to 0.4 for those from 90 to 150, and none under 90 was compared. For a line near 90 cm⁻¹ that pressure softens fast, they were −5.9 and −4.4.", "Polar modes are taken at their transverse frequencies.", "The remaining notes are on the crystal's structure and ground state.", "In our tests on compounds of Rh, Ir, Pd, Pt or Au with oxygen or a halogen, the gap in r²SCAN was typically 30 to 50% narrower than HSE06's, which may itself be too wide."], "structure": {"cell": {"a": 9.28, "c": 11.182}, "sites": [["Ca", "6a", 0, 0, 0.25], ["Ca", "18e", 0.3662, 0, 0.25], ["Pd", "6b", 0, 0, 0], ["O", "36f", 0.0331, 0.1917, 0.3957]], "relaxed_in": "r²SCAN", "starting_structure": "a calculated one from the Materials Project"}, "values": {"highest_mode_slope_cm-1_per_GPa": 5.1, "highest_mode_gruneisen_parameter": 1.02, "least_gruneisen_parameter_of_modes_from_50_cm-1": 0.66, "modes": [{"frequency_cm-1": 114, "symmetry": "Eg", "allowed_in": "Raman", "gruneisen_parameter": 1.9, "slope_cm-1_per_GPa": 1.9, "kinetic_energy_and_motion": "Ca 70%, O 30%"}, {"frequency_cm-1": 146, "symmetry": "Eu", "allowed_in": "infrared", "gruneisen_parameter": 2.6, "slope_cm-1_per_GPa": 3.2, "kinetic_energy_and_motion": "Ca 62%, Pd 23%"}, {"frequency_cm-1": 152, "symmetry": "A2g", "allowed_in": "neither Raman nor infrared", "gruneisen_parameter": 3.1, "slope_cm-1_per_GPa": 4.0, "kinetic_energy_and_motion": "Ca 53%, O 47%"}, {"frequency_cm-1": 153, "symmetry": "A1g", "allowed_in": "Raman", "gruneisen_parameter": 2.9, "slope_cm-1_per_GPa": 3.7, "kinetic_energy_and_motion": "Ca 100%"}, {"frequency_cm-1": 159, "symmetry": "Eu", "allowed_in": "infrared", "gruneisen_parameter": 1.8, "slope_cm-1_per_GPa": 2.4, "kinetic_energy_and_motion": "Pd 43%, O 31%, Ca 27%; shifts PdO₆ groups"}, {"frequency_cm-1": 167, "symmetry": "Eg", "allowed_in": "Raman", "gruneisen_parameter": 2.0, "slope_cm-1_per_GPa": 2.9, "kinetic_energy_and_motion": "Ca 96%"}, {"frequency_cm-1": 169, "symmetry": "A2u", "allowed_in": "infrared", "gruneisen_parameter": 1.9, "slope_cm-1_per_GPa": 2.8, "kinetic_energy_and_motion": "Ca 66%, O 18%, Pd 17%"}, {"frequency_cm-1": 182, "symmetry": "A2u", "allowed_in": "infrared", "gruneisen_parameter": 3.0, "slope_cm-1_per_GPa": 4.6, "kinetic_energy_and_motion": "Ca 84%"}, {"frequency_cm-1": 185, "symmetry": "Eu", "allowed_in": "infrared", "gruneisen_parameter": 1.74, "slope_cm-1_per_GPa": 2.7, "kinetic_energy_and_motion": "Ca 70%, Pd 21%"}, {"frequency_cm-1": 191, "symmetry": "A1u", "allowed_in": "neither Raman nor infrared", "gruneisen_parameter": 0.93, "slope_cm-1_per_GPa": 1.5, "kinetic_energy_and_motion": "Pd 55%, O 28%, Ca 17%; shifts PdO₆ groups"}, {"frequency_cm-1": 192, "symmetry": "A2g", "allowed_in": "neither Raman nor infrared", "gruneisen_parameter": 2.59, "slope_cm-1_per_GPa": 4.2, "kinetic_energy_and_motion": "O 54%, Ca 46%"}, {"frequency_cm-1": 218, "symmetry": "A1u", "allowed_in": "neither Raman nor infrared", "gruneisen_parameter": 2.8, "slope_cm-1_per_GPa": 5.2, "kinetic_energy_and_motion": "Ca 76%"}, {"frequency_cm-1": 220, "symmetry": "A1g", "allowed_in": "Raman", "gruneisen_parameter": 2.48, "slope_cm-1_per_GPa": 4.6, "kinetic_energy_and_motion": "O 100%; turns PdO₆ groups"}, {"frequency_cm-1": 222, "symmetry": "Eg", "allowed_in": "Raman", "gruneisen_parameter": 2.66, "slope_cm-1_per_GPa": 5.0, "kinetic_energy_and_motion": "Ca 83%, O 17%"}, {"frequency_cm-1": 240, "symmetry": "A2g", "allowed_in": "neither Raman nor infrared", "gruneisen_parameter": 1.32, "slope_cm-1_per_GPa": 2.7, "kinetic_energy_and_motion": "Ca 91%"}, {"frequency_cm-1": 244, "symmetry": "Eu", "allowed_in": "infrared", "gruneisen_parameter": 2.14, "slope_cm-1_per_GPa": 4.4, "kinetic_energy_and_motion": "Ca 87%"}, {"frequency_cm-1": 256, "symmetry": "Eg", "allowed_in": "Raman", "gruneisen_parameter": 1.77, "slope_cm-1_per_GPa": 3.8, "kinetic_energy_and_motion": "O 77%, Ca 23%; turns PdO₆ groups"}, {"frequency_cm-1": 265, "symmetry": "Eu", "allowed_in": "infrared", "gruneisen_parameter": 1.18, "slope_cm-1_per_GPa": 2.6, "kinetic_energy_and_motion": "Ca 91%"}, {"frequency_cm-1": 265, "symmetry": "A2u", "allowed_in": "infrared", "gruneisen_parameter": 1.54, "slope_cm-1_per_GPa": 3.4, "kinetic_energy_and_motion": "O 77%, Ca 21%; bends PdO₆ groups"}, {"frequency_cm-1": 290, "symmetry": "Eg", "allowed_in": "Raman", "gruneisen_parameter": 1.41, "slope_cm-1_per_GPa": 3.4, "kinetic_energy_and_motion": "Ca 62%, O 38%"}, {"frequency_cm-1": 315, "symmetry": "A2g", "allowed_in": "neither Raman nor infrared", "gruneisen_parameter": 1.25, "slope_cm-1_per_GPa": 3.3, "kinetic_energy_and_motion": "Ca 64%, O 36%"}, {"frequency_cm-1": 318, "symmetry": "Eg", "allowed_in": "Raman", "gruneisen_parameter": 1.17, "slope_cm-1_per_GPa": 3.1, "kinetic_energy_and_motion": "O 53%, Ca 47%"}, {"frequency_cm-1": 321, "symmetry": "A2u", "allowed_in": "infrared", "gruneisen_parameter": 0.9, "slope_cm-1_per_GPa": 2.4, "kinetic_energy_and_motion": "Ca 59%, O 29%"}, {"frequency_cm-1": 325, "symmetry": "Eu", "allowed_in": "infrared", "gruneisen_parameter": 0.66, "slope_cm-1_per_GPa": 1.8, "kinetic_energy_and_motion": "O 76%, Pd 20%; bends PdO₆ groups"}, {"frequency_cm-1": 325, "symmetry": "A1u", "allowed_in": "neither Raman nor infrared", "gruneisen_parameter": 0.82, "slope_cm-1_per_GPa": 2.2, "kinetic_energy_and_motion": "O 89%; bends PdO₆ groups"}, {"frequency_cm-1": 348, "symmetry": "Eu", "allowed_in": "infrared", "gruneisen_parameter": 1.1, "slope_cm-1_per_GPa": 3.2, "kinetic_energy_and_motion": "O 87%; bends PdO₆ groups"}, {"frequency_cm-1": 367, "symmetry": "Eg", "allowed_in": "Raman", "gruneisen_parameter": 1.39, "slope_cm-1_per_GPa": 4.3, "kinetic_energy_and_motion": "O 86%; bends PdO₆ groups"}, {"frequency_cm-1": 377, "symmetry": "Eu", "allowed_in": "infrared", "gruneisen_parameter": 1.34, "slope_cm-1_per_GPa": 4.2, "kinetic_energy_and_motion": "O 96%; bends PdO₆ groups"}, {"frequency_cm-1": 390, "symmetry": "Eg", "allowed_in": "Raman", "gruneisen_parameter": 1.08, "slope_cm-1_per_GPa": 3.5, "kinetic_energy_and_motion": "O 96%; bends PdO₆ groups"}, {"frequency_cm-1": 412, "symmetry": "A2u", "allowed_in": "infrared", "gruneisen_parameter": 1.36, "slope_cm-1_per_GPa": 4.7, "kinetic_energy_and_motion": "O 73%, Ca 19%; bends PdO₆ groups"}, {"frequency_cm-1": 423, "symmetry": "Eu", "allowed_in": "infrared", "gruneisen_parameter": 1.13, "slope_cm-1_per_GPa": 4.0, "kinetic_energy_and_motion": "O 92%; bends PdO₆ groups"}, {"frequency_cm-1": 424, "symmetry": "A2g", "allowed_in": "neither Raman nor infrared", "gruneisen_parameter": 1.37, "slope_cm-1_per_GPa": 4.9, "kinetic_energy_and_motion": "O 55%, Ca 45%"}, {"frequency_cm-1": 449, "symmetry": "A1g", "allowed_in": "Raman", "gruneisen_parameter": 1.06, "slope_cm-1_per_GPa": 4.0, "kinetic_energy_and_motion": "O 100%; bends PdO₆ groups"}, {"frequency_cm-1": 485, "symmetry": "A1u", "allowed_in": "neither Raman nor infrared", "gruneisen_parameter": 0.93, "slope_cm-1_per_GPa": 3.8, "kinetic_energy_and_motion": "O 88%; bends PdO₆ groups"}, {"frequency_cm-1": 498, "symmetry": "A2u", "allowed_in": "infrared", "gruneisen_parameter": 1.27, "slope_cm-1_per_GPa": 5.3, "kinetic_energy_and_motion": "O 65%, Pd 27%; stretches Pd–O antisymmetrically"}, {"frequency_cm-1": 508, "symmetry": "Eu", "allowed_in": "infrared", "gruneisen_parameter": 1.21, "slope_cm-1_per_GPa": 5.2, "kinetic_energy_and_motion": "O 72%, Pd 26%; stretches Pd–O antisymmetrically"}, {"frequency_cm-1": 543, "symmetry": "A1u", "allowed_in": "neither Raman nor infrared", "gruneisen_parameter": 1.24, "slope_cm-1_per_GPa": 5.7, "kinetic_energy_and_motion": "O 84%, Pd 16%; stretches Pd–O antisymmetrically"}, {"frequency_cm-1": 556, "symmetry": "Eg", "allowed_in": "Raman", "gruneisen_parameter": 1.09, "slope_cm-1_per_GPa": 5.1, "kinetic_energy_and_motion": "O 100%; stretches Pd–O antisymmetrically"}, {"frequency_cm-1": 559, "symmetry": "Eu", "allowed_in": "infrared", "gruneisen_parameter": 1.18, "slope_cm-1_per_GPa": 5.5, "kinetic_energy_and_motion": "O 80%, Pd 18%; stretches Pd–O antisymmetrically"}, {"frequency_cm-1": 574, "symmetry": "Eg", "allowed_in": "Raman", "gruneisen_parameter": 1.05, "slope_cm-1_per_GPa": 5.1, "kinetic_energy_and_motion": "O 99%; stretches Pd–O antisymmetrically"}, {"frequency_cm-1": 586, "symmetry": "A2g", "allowed_in": "neither Raman nor infrared", "gruneisen_parameter": 0.95, "slope_cm-1_per_GPa": 4.7, "kinetic_energy_and_motion": "O 98%; stretches Pd–O symmetrically"}, {"frequency_cm-1": 599, "symmetry": "A1g", "allowed_in": "Raman", "gruneisen_parameter": 1.02, "slope_cm-1_per_GPa": 5.1, "kinetic_energy_and_motion": "O 100%; stretches Pd–O symmetrically"}], "bulk_modulus_GPa": 119, "percent_change_of_axes_for_1_percent_of_volume": {"a": 0.38, "c": 0.23}}, "ground_state": {"method": "r²SCAN", "program": "dft", "energy_above_hull_meV_per_atom": 0, "magnetic_order": "none"}, "notes_on_the_results": {"notes": ["A separate calculation of its harmonic spectrum, by frozen waves, found no imaginary mode at its own wavevectors."]}, "run_times": {"this_property": ["r²SCAN relaxation in a fixed cell, 5 runs (22 atoms, 128 k-points): from 9 s (1 step) to 14 s (4 steps) on 16 vCPUs (AMD EPYC), summing to 56 s.", "r²SCAN DFPT Γ-point phonons with their ground state, 3 runs (22 atoms, 54 k-points): 34 to 46 s each on 16 vCPUs (AMD EPYC), summing to 2.0 min.", "Together these used 47 vCPU-minutes."]}}